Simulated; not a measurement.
{"formula": "NbBr5", "space_group": "P-1", "property": "relaxed structure and ground state", "method": {"name": "PBE", "program": "VASP 6.6.1", "in_general": "The crystal is relaxed with density functional theory in VASP, a plane-wave PAW code, using PBE, a GGA functional, with spin. DFT starts from a learned potential's guess (PET-MAD or PET-OMat) where that lies near the starting structure, and from the starting structure too where the guess goes far. A few collinear magnetic orders are tried wherever a moment survives, and the relaxation keeps the starting symmetry unless such an order lowers it. All this is at 0 K, for perfectly ordered crystals, without zero-point energy, spin–orbit coupling, a Hubbard U or long-range dispersion forces. VASP gives the energies, forces and stresses, and our own optimiser moves the atoms and the cell, with the stress corrected for the finite cutoff."}, "caution": "Some of these results are doubtful; see the notes after them.", "values": {"volume_Å3_per_atom": 40.82, "density_g_per_cm3": 3.34, "formation_energy_eV_per_atom": -0.896, "band_gap_eV": 1.69, "least_direct_gap_eV": 1.69, "magnetic_order": "none"}, "structure": {"cell": {"a": 7.325, "b": 7.863, "c": 10.278, "alpha": 109.75, "beta": 90.41, "gamma": 116.48}, "sites": [["Nb", "2i", 0.0938, 0.2073, 0.2142], ["Br", "2i", 0.0786, 0.832, 0.5876], ["Br", "2i", 0.1133, 0.65, 0.8573], ["Br", "2i", 0.2177, 0.1695, 0.9591], ["Br", "2i", 0.2791, 0.0178, 0.2403], ["Br", "2i", 0.4036, 0.5416, 0.3189]], "relaxed_in": "PBE", "starting_structure": "a measured one from the Crystallography Open Database", "before_relaxation": {"space_group": "P-1", "cell": {"a": 6.461, "b": 7.031, "c": 9.584, "alpha": 108.84, "beta": 90.89, "gamma": 116.16}, "sites": [["Nb", "2i", 0.1066, 0.2225, 0.2237], ["Br", "2i", 0.0778, 0.815, 0.5637], ["Br", "2i", 0.1233, 0.6183, 0.8526], ["Br", "2i", 0.2479, 0.1873, 0.9552], ["Br", "2i", 0.3074, 0.0057, 0.2482], ["Br", "2i", 0.4542, 0.5844, 0.3336]]}}, "measured": ["Measured at 215 K: a = 6.461 Å, b = 7.031 Å, c = 9.584 Å, α = 108.84°, β = 90.89° and γ = 116.16° (Tragl and Meyer, Zeitschrift für Kristallographie - New Crystal Structures 222, 161, 2007; COD 8102968). The relaxed volume is 34.8% larger. In the measured cell, the relaxed fractional coordinates put every atom within 0.32 Å of its measured place."], "notes_on_the_results": {"notes": ["Relaxed NbBr₅: space group P-1, 12 atoms in the primitive cell, 40.82 Å³ per atom, 3.34 g/cm³", "Neighbours: Nb has 6 Br at 2.44 to 2.74 Å [NbBr₆ octahedron, uneven bonds, angles 78 to 104°]. Br1 has 1 Nb at 2.44 Å. Br2 has 1 Nb at 2.48 Å. Br3 has 2 Nb at 2.74 Å (102° apart). Br4 has 1 Nb at 2.49 Å. Br5 has 1 Nb at 2.44 Å.", "The strongest bonds, judged by their lengths, form separate Nb₂Br₁₀ groups, and the shortest contact between those is Br–Br at 4.18 Å.", "Formation energy: −0.896 eV per atom, from bcc Nb (space group Im-3m) and solid Br₂ (space group Cmce).", "Magnetism: no moments survive from a start with parallel spins.", "Band gap (PBE): 1.69 eV, direct, at a point near k = (0.36, −0.44, 0.3). The valence bands are as high at the zone-boundary point k = (0.5, −0.5, 0.5), to within 0.01 eV. The conduction bands are as low at a point near k = (0.33, 0.2, −0.42), to within 0.01 eV. Here k is in the reciprocal axes of the conventional cell."], "on_the_method": {"caveats": ["Its layers, chains or molecules are all but unbound in this functional, so its volume probably depends on where the relaxation stopped."]}}, "run_times": {"this_calculation": ["VASP, PBE single point (12 atoms, 18 k-points, spin-polarised, light settings): 82 s on 16 vCPUs (AMD EPYC).", "The learned potential PET-OMat, finite-difference Hessian to precondition DFT's relaxation, 3 runs (12 atoms): 11 to 12 s each on 4 vCPUs (Intel Xeon), summing to 34 s.", "VASP, PBE relaxation, 3 runs (12 atoms): from 2.6 min (12 k-points, 3 steps) to 7.5 min (18 k-points, 10 steps) on 16 vCPUs, summing to 16 min.", "VASP, PBE single point with band energies (12 atoms, 24 k-points, bands at 147 k-points): 5.2 min on 16 vCPUs (Intel Xeon).", "Together these used 6.0 vCPU-hours."]}}